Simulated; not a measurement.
{"formula": "Y4Te3Se2S2", "space_group": "C2/m", "property": "Bader charges", "method": {"name": "r²SCAN+rVV10, with Bader's analysis of the density", "program": "our DFT code", "known_error": "In our tests on over 100 crystals, our DFT code's and VASP's mean charges of an element differed by 0.01 e in the median, and by about 0.3 e at most, in perchlorates, where our DFT code's match a calculation with all the electrons."}, "notes": ["Sites are numbered by element in the order of the structure's list, and are given only where an element's atoms differ by 0.05 e or more.", "A Bader charge is not an oxidation state: in a salt it's usually smaller, and in an alloy it also counts how the atoms share the space.", "Our own script averages the atoms' charges, and gives any maximum of the density on a bond between two like atoms of a non-metal or metalloid to those atoms.", "The values leave out spin–orbit coupling.", "The remaining notes are on the crystal's structure and ground state.", "The gap in r²SCAN+rVV10 is typically 20 to 30% too narrow, by our tests."], "structure": {"cell": {"a": 6.864, "b": 13.905, "c": 6.795, "beta": 104.4}, "sites": [["Y", "8j", 0.2355, 0.3406, 0.7526], ["Te", "2a", 0, 0, 0], ["Te", "4i", 0.3761, 0, 0.6346], ["Se", "4h", 0, 0.2037, 0.5], ["S", "4g", 0, 0.2817, 0]], "relaxed_in": "r²SCAN+rVV10", "starting_structure": "a calculated one, made by putting other elements into a structure from the Materials Project or the Crystallography Open Database and relaxing it with the learned potential PET-OMat"}, "values": {"mean_charges_e": {"Y": 1.95, "Te": -0.85, "Se": -1.29, "S": -1.35}, "charges_of_unlike_sites_e": {"Te1": -1.25, "Te2": -0.65}, "mean_basin_volumes_Å3": {"Y": 15.3, "Te": 42.7, "Se": 32.8, "S": 29.6}}, "ground_state": {"method": "r²SCAN+rVV10", "program": "our DFT code", "energy_above_hull_meV_per_atom": 13, "magnetic_order": "none"}, "run_times": {"this_property": ["Our DFT code, r²SCAN+rVV10 single point with Bader charges (11 atoms, 135 k-points): 13 s on 16 vCPUs (AMD EPYC)."]}}